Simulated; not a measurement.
{"material": "amorphous SiO₂/largely crystalline HfO₂ with an oxide layer of 50% Be and 50% Sn", "family": "dipole layers between amorphous silica and largely crystalline hafnia", "design": {"dopant": "Sn", "codopant": "Be", "share": 50}, "added_cations_1e14_per_cm2": {"Be": 3.63, "Sn": 3.63}, "method": "Learned potentials made this structure. NEP89 quenched the two films, and PET-MAD relaxed them, and then, with every mass set to 25 u, melted the middle of the stack at 5000 K, held it at 3200 K for 4.5 ps, cooled it to 1400 K in 9 ps and then to 100 K, and relaxed it. r²SCAN at 500 eV (PAW, Γ point, dipole correction) then relaxed it for up to 12 steps, towards 0.12 eV/Å. Atoms tagged 0 stayed where the potentials put them, and those tagged 2 moved as one body. The undoped stacks' and crystalline oxides' values were calculated beforehand in the DFT code, with the same PAW files. A threshold shift is the vacuum step of a blank, which is the same stack with a layer of HfO₂, less this stack's.", "check_against_measurements": "This method missed its check: for six elements, differences between mean shifts were 0.32 V off, where 0.25 was allowed and predicting no change gives 0.44. That supports a large change's direction, and not its size. The other quantities are unchecked. No measured shift was compared for Be. No measured shift was compared for Sn.", "limits": "There is no silicon channel, gate metal or fixed charge, and the layer was put at the interface by hand. The potentials have no explicit long-range electrostatics. PET-MAD's energies favour large dipoles more than r²SCAN's do, so it probably exaggerates differences between layers. The slab's free faces can set its gap. The melt's height is fixed by an assumed volume for each oxide, which the added thickness mostly repeats.", "note": "This is one small glass. Its step scatters from glass to glass by 0.6 to 1.2 V, depending on the layer, so only the mean of many is a prediction. A state's shares are as the DFT code divides it among the atoms, and another division would give other shares.", "zero_of_the_shifts": "The blank only adds HfO₂ to HfO₂, which should shift nothing, yet its vacuum step lies 0.26 ± 0.05 V from that of the stack with no layer, for an unknown cause. So the zero of these shifts is unsure by about that much, and those from the blank were mostly more negative than the measured ones.", "threshold_shift_of_all_cells_V": {"mean": -0.002, "standard_error": 0.074, "cells": 120, "mean_from_the_stack_with_no_layer": 0.257}, "r2SCAN": {"vacuum_step_hafnia_less_silica_eV": -1.384, "slab_gap_eV": 2.832, "highest_filled_state_shares": {"O": 0.94, "Si": 0.04, "Hf": 0.0, "Be": 0.02, "Sn": 0.0}, "lowest_empty_state_shares": {"O": 0.57, "Si": 0.03, "Hf": 0.06, "Be": 0.02, "Sn": 0.32}, "threshold_shift_V": -0.243, "largest_force_left_eV_per_angstrom": 0.072, "dopants": {"Be": {"effective_coordination_number": 3.26, "oxygen_bond_angstrom": 1.595, "share_of_its_oxygens_on_Si": 0.69, "share_of_its_oxygens_on_Hf": 0.31}, "Sn": {"effective_coordination_number": 5.1, "oxygen_bond_angstrom": 2.039, "share_of_its_oxygens_on_Si": 0.32, "share_of_its_oxygens_on_Hf": 0.64}}, "Si_O_Si_bridges": 40, "oxygens_on_one_Si": 16, "O_O_bonds": 0}, "structure_from_the_learned_potentials": {"cell_angstrom": [10.5, 10.5, 29.0], "elements": "O O O Si O Si Si Si O O O O O O Si O Si Si O O O O O O Si O Si O O Si Si Si O Si O O O Si Si O O O O O O O O Si O O O Si O Si O O O O O O Si O Si O Si O Si O Si O Si O O O O O O O Hf O O O O O O Hf Hf Hf O Hf O Hf O O Hf O O O O O O O O O O Hf O O Hf O O O O Hf O Hf Hf O O O O Hf O Hf O O Hf O O O Hf Hf O O Hf Hf Hf Hf O Hf Hf O O Hf O O Be O O Sn O O O O Be Sn O Sn Be Sn O Be O O", "tags": "10100011111111100111100011000101010111110011101110101110000000100111000011211211212212221111122212121121122211221111222221211221111121222221222111111111111111111111", "positions_angstrom": [[7.388, 10.437, 12.321], [4.009, 0.845, 6.078], [2.703, 1.404, 13.255], [4.506, 9.771, 6.193], [3.148, 3.468, 6.545], [2.521, 4.906, 7.141], [3.411, 4.79, 10.058], [9.21, 2.97, 9.619], [4.768, 10.371, 12.514], [10.023, 5.197, 11.494], [6.792, 7.017, 14.277], [1.821, 3.817, 15.207], [1.944, 5.201, 10.599], [6.246, 7.359, 11.741], [7.155, 0.959, 15.866], [4.399, 2.02, 8.438], [7.486, 9.611, 6.384], [4.29, 1.909, 10.054], [4.665, 4.574, 16.054], [3.241, 0.795, 10.631], [8.998, 3.805, 13.397], [7.993, 0.663, 6.243], [10.472, 0.589, 6.627], [8.596, 8.468, 5.97], [6.034, 0.168, 11.5], [4.706, 5.517, 10.655], [9.773, 7.464, 6.526], [3.448, 8.718, 5.481], [9.188, 4.302, 8.655], [3.237, 0.326, 12.196], [3.411, 1.947, 7.14], [7.055, 6.429, 12.793], [0.634, 7.739, 5.636], [1.578, 4.821, 13.95], [2.069, 1.305, 7.798], [9.513, 9.033, 13.357], [8.724, 6.78, 12.673], [9.714, 7.959, 12.097], [0.754, 4.249, 11.18], [8.188, 3.016, 10.822], [2.666, 6.396, 6.433], [0.243, 10.16, 9.023], [9.463, 8.452, 10.605], [3.609, 3.279, 10.515], [1.356, 3.84, 12.68], [9.349, 5.873, 6.453], [5.888, 9.701, 10.188], [2.139, 8.178, 11.444], [1.468, 8.088, 9.986], [8.902, 1.745, 8.521], [5.703, 1.633, 10.817], [9.834, 4.478, 7.166], [2.754, 5.913, 13.94], [9.07, 2.896, 14.754], [0.277, 2.996, 10.249], [1.863, 9.152, 7.322], [10.144, 7.732, 8.102], [6.03, 9.548, 5.611], [9.42, 3.087, 6.361], [0.948, 4.583, 7.315], [9.185, 1.55, 6.921], [3.348, 5.159, 8.499], [5.082, 7.07, 10.651], [7.209, 9.273, 7.947], [2.166, 7.961, 6.207], [6.945, 4.9, 12.468], [0.056, 8.599, 9.384], [3.098, 7.75, 19.588], [1.078, 0.036, 7.683], [4.611, 9.432, 7.79], [5.838, 8.989, 8.745], [5.655, 7.423, 9.133], [8.267, 3.903, 19.13], [1.845, 8.301, 15.558], [1.65, 4.228, 23.466], [7.6, 9.984, 15.063], [5.805, 7.834, 19.908], [4.089, 0.719, 23.516], [7.082, 8.168, 15.857], [3.062, 4.334, 19.536], [1.686, 2.481, 21.51], [5.749, 6.003, 18.095], [1.649, 0.728, 23.463], [6.902, 7.722, 23.467], [0.274, 2.396, 17.931], [5.527, 4.222, 21.993], [0.279, 4.225, 21.991], [8.195, 5.971, 23.091], [5.835, 4.18, 19.878], [6.972, 2.293, 19.389], [2.516, 0.578, 16.098], [1.918, 6.033, 19.35], [9.276, 3.826, 16.052], [4.092, 4.221, 23.517], [5.527, 0.72, 21.994], [9.34, 0.724, 23.519], [0.176, 5.745, 14.17], [1.688, 9.473, 21.509], [9.179, 7.757, 16.007], [9.343, 4.223, 23.516], [5.545, 2.509, 17.977], [8.851, 9.434, 18.071], [9.658, 2.476, 21.701], [8.382, 0.822, 19.736], [0.571, 7.762, 19.798], [8.193, 9.471, 23.092], [9.663, 9.476, 21.703], [4.41, 2.471, 21.703], [7.267, 9.463, 19.463], [0.876, 9.634, 17.727], [6.937, 5.973, 21.507], [9.661, 5.973, 21.697], [0.567, 6.005, 17.796], [4.123, 1.021, 17.491], [3.048, 2.74, 17.612], [9.802, 4.338, 17.886], [8.192, 2.473, 23.094], [4.412, 9.47, 21.701], [6.938, 9.467, 21.51], [6.902, 4.225, 23.463], [1.651, 7.722, 23.46], [9.731, 7.63, 18.229], [1.688, 5.97, 21.504], [7.209, 5.842, 19.419], [0.525, 4.275, 19.762], [4.412, 5.971, 21.7], [0.276, 0.726, 21.993], [8.335, 7.625, 19.721], [3.072, 0.845, 19.334], [3.466, 9.427, 17.673], [2.065, 9.557, 19.419], [1.857, 2.571, 19.328], [9.343, 7.721, 23.513], [5.019, 7.649, 16.036], [0.279, 7.722, 21.988], [5.53, 7.72, 21.994], [2.943, 5.97, 23.089], [2.942, 2.472, 23.092], [4.092, 7.72, 23.517], [3.76, 6.174, 15.662], [2.943, 9.469, 23.091], [6.935, 2.471, 21.51], [6.899, 0.722, 23.463], [4.533, 4.257, 18.075], [5.59, 0.731, 16.109], [8.535, 6.017, 17.855], [8.154, 9.982, 13.519], [0.818, 7.565, 12.385], [6.412, 8.861, 17.672], [9.788, 0.669, 18.274], [3.671, 7.735, 11.209], [0.615, 0.678, 19.873], [2.201, 9.575, 12.239], [10.25, 1.729, 14.698], [9.587, 5.248, 12.963], [4.663, 7.79, 18.193], [5.839, 0.547, 19.768], [0.199, 7.728, 14.735], [7.931, 3.78, 12.098], [1.708, 1.874, 14.855], [3.212, 6.177, 17.604], [2.091, 9.549, 16.595], [7.657, 2.057, 14.774], [7.996, 1.296, 17.236]]}, "structure_after_r2SCAN": {"cell_angstrom": [10.5, 10.5, 29.0], "elements": "O O O Si O Si Si Si O O O O O O Si O Si Si O O O O O O Si O Si O O Si Si Si O Si O O O Si Si O O O O O O O O Si O O O Si O Si O O O O O O Si O Si O Si O Si O Si O Si O O O O O O O Hf O O O O O O Hf Hf Hf O Hf O Hf O O Hf O O O O O O O O O O Hf O O Hf O O O O Hf O Hf Hf O O O O Hf O Hf O O Hf O O O Hf Hf O O Hf Hf Hf Hf O Hf Hf O O Hf O O Be O O Sn O O O O Be Sn O Sn Be Sn O Be O O", "tags": "10100011111111100111100011000101010111110011101110101110000000100111000011211211212212221111122212121121122211221111222221211221111121222221222111111111111111111111", "positions_angstrom": [[7.404, 10.415, 12.264], [4.009, 0.845, 6.078], [2.732, 1.4, 13.206], [4.506, 9.771, 6.193], [3.148, 3.468, 6.545], [2.521, 4.906, 7.141], [3.405, 4.763, 10.052], [9.211, 2.959, 9.594], [4.777, 10.327, 12.501], [10.017, 5.144, 11.417], [6.788, 6.868, 14.213], [1.745, 3.701, 15.135], [1.944, 5.178, 10.597], [6.231, 7.34, 11.717], [7.078, 0.812, 15.696], [4.399, 2.02, 8.438], [7.486, 9.611, 6.384], [4.279, 1.888, 10.049], [4.673, 4.317, 15.88], [3.251, 0.748, 10.607], [8.925, 3.723, 13.287], [7.993, 0.663, 6.243], [10.472, 0.589, 6.627], [8.596, 8.468, 5.97], [6.032, 0.158, 11.488], [4.699, 5.493, 10.644], [9.773, 7.464, 6.526], [3.448, 8.718, 5.481], [9.188, 4.302, 8.655], [3.248, 0.285, 12.177], [3.411, 1.947, 7.14], [7.039, 6.355, 12.71], [0.634, 7.739, 5.636], [1.525, 4.693, 13.866], [2.069, 1.305, 7.798], [9.494, 8.955, 13.291], [8.703, 6.703, 12.59], [9.692, 7.89, 12.032], [0.748, 4.197, 11.115], [8.171, 2.949, 10.776], [2.666, 6.396, 6.433], [0.243, 10.16, 9.023], [9.443, 8.422, 10.562], [3.579, 3.25, 10.509], [1.293, 3.714, 12.606], [9.349, 5.873, 6.453], [5.874, 9.709, 10.172], [2.132, 8.151, 11.43], [1.467, 8.092, 9.972], [8.902, 1.745, 8.521], [5.683, 1.632, 10.836], [9.834, 4.478, 7.166], [2.729, 5.747, 13.809], [8.999, 2.754, 14.594], [0.284, 2.952, 10.179], [1.863, 9.152, 7.322], [10.144, 7.732, 8.102], [6.03, 9.548, 5.611], [9.42, 3.087, 6.361], [0.948, 4.583, 7.315], [9.185, 1.55, 6.921], [3.348, 5.159, 8.499], [5.068, 7.046, 10.629], [7.209, 9.273, 7.947], [2.166, 7.961, 6.207], [6.886, 4.841, 12.347], [0.057, 8.602, 9.372], [3.041, 7.525, 19.379], [1.078, 0.036, 7.683], [4.611, 9.432, 7.79], [5.838, 8.989, 8.745], [5.655, 7.423, 9.133], [8.195, 3.704, 18.959], [1.829, 8.149, 15.407], [1.606, 4.004, 23.279], [7.569, 9.84, 14.954], [5.749, 7.606, 19.718], [4.045, 0.495, 23.329], [7.079, 8.027, 15.766], [2.992, 4.106, 19.358], [1.642, 2.257, 21.322], [5.656, 5.798, 17.926], [1.605, 0.504, 23.276], [6.858, 7.498, 23.28], [0.193, 2.185, 17.744], [5.483, 3.998, 21.806], [0.235, 4.0, 21.804], [8.151, 5.747, 22.904], [5.773, 3.968, 19.689], [6.918, 2.085, 19.206], [2.419, 0.395, 15.941], [1.861, 5.803, 19.155], [9.197, 3.651, 15.906], [4.048, 3.997, 23.33], [5.483, 0.496, 21.807], [9.296, 0.5, 23.332], [0.138, 5.621, 14.08], [1.644, 9.248, 21.322], [9.159, 7.59, 15.869], [9.299, 3.999, 23.329], [5.462, 2.272, 17.829], [8.751, 9.228, 17.86], [9.614, 2.251, 21.514], [8.328, 0.609, 19.548], [0.525, 7.56, 19.614], [8.149, 9.246, 22.905], [9.619, 9.252, 21.516], [4.366, 2.246, 21.516], [7.201, 9.261, 19.292], [0.788, 9.433, 17.538], [6.893, 5.749, 21.32], [9.617, 5.749, 21.51], [0.486, 5.8, 17.631], [4.058, 0.802, 17.31], [2.973, 2.524, 17.413], [9.722, 4.146, 17.731], [8.148, 2.248, 22.906], [4.368, 9.246, 21.514], [6.894, 9.243, 21.323], [6.858, 4.001, 23.276], [1.607, 7.497, 23.273], [9.667, 7.429, 18.068], [1.644, 5.745, 21.317], [7.126, 5.647, 19.234], [0.464, 4.055, 19.573], [4.368, 5.746, 21.513], [0.232, 0.502, 21.806], [8.276, 7.427, 19.545], [2.994, 0.636, 19.151], [3.386, 9.228, 17.497], [1.993, 9.338, 19.233], [1.788, 2.35, 19.138], [9.299, 7.497, 23.326], [5.004, 7.45, 15.89], [0.235, 7.498, 21.801], [5.486, 7.496, 21.806], [2.899, 5.746, 22.902], [2.898, 2.248, 22.905], [4.048, 7.496, 23.33], [3.801, 5.934, 15.492], [2.899, 9.245, 22.904], [6.891, 2.247, 21.324], [6.855, 0.497, 23.276], [4.469, 4.025, 17.898], [5.508, 0.582, 15.895], [8.447, 5.83, 17.671], [8.162, 9.905, 13.44], [0.801, 7.514, 12.344], [6.29, 8.722, 17.522], [9.718, 0.454, 18.077], [3.66, 7.705, 11.191], [0.541, 0.454, 19.68], [2.205, 9.538, 12.242], [10.194, 1.602, 14.511], [9.563, 5.154, 12.873], [4.588, 7.587, 18.003], [5.783, 0.332, 19.598], [0.18, 7.602, 14.613], [7.862, 3.712, 12.02], [1.642, 1.764, 14.769], [3.134, 5.919, 17.39], [2.025, 9.372, 16.421], [7.594, 1.907, 14.607], [7.914, 1.129, 17.074]]}, "run_times": ["melt and quench of 2 cells with the learned potential PET-MAD, 64 runs (164 atoms): 2,167 to 7,486 s each on 4 vCPUs (AMD EPYC, Intel Xeon).", "r²SCAN relaxation, 128 runs (164 atoms): 135 to 988 s each on 16 vCPUs (AMD EPYC, Intel Xeon).", "HSE06 single point, 4 runs (164 atoms): 730 to 1,393 s each on 16 vCPUs (AMD EPYC, Intel Xeon)."]}